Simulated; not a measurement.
{"property": "formation energy and charge levels of a defect in a 2D semiconductor or insulator", "host": "monolayer PdSe₂ (pentagonal)", "formula": "PdSe2", "defect": "an adatom of W", "symbol": "W_ad", "series": ["Adatoms on monolayer PdSe₂, with what is put in changing", "Monolayers with W as an adatom, with the host changing"], "method": "Plane-wave PAW DFT in our DFT code, on a free-standing monolayer that repeats only in its plane, with no symmetry and no vibrations. r²SCAN+rVV10 made 154 rough relaxations in a cell of 48 sites at one k-point, from different sites, remade bonds, random moves and net spins, and from the lowest neutral shapes among 120 relaxations in a learned potential. The search had no starts from the learned potential PET-MAD. In 3,051 other cases its starts gave a neutral form over 0.1 eV (4% of a typical gap) below the other first starts' in 1.0%, and such a form of another defect in 2.4%. That test covered only neutral states. r²SCAN+rVV10 relaxed the lowest few at each charge in the main cell of 72 sites at Γ, and HSE06, which has no dispersion here, relaxed the lowest few of those, and each charge's shape at the next. r²SCAN+rVV10 also tried HSE06's lowest. rev-vdW-DF2 relaxed only r²SCAN+rVV10's lowest, or failing that HSE06's. Each of these three functionals has its own lattice, which is held. Forces were brought under 0.025 eV/Å. The charges from −2 to +2 were tried. The screened hybrid is a single point on HSE06's structure. It is r²SCAN with a share of exact exchange that follows the sheet's calculated screening, from 7% at short range to 100% at long range. Spin–orbit coupling is only in the values that name it, which are single points with any moment along the normal. Each listed charge's lowest state in the main cell was tested by our DFT code's search for lower electronic states. A charged cell is corrected to a lone defect by our own form of the dielectric-slab correction (after Komsa and others, Phys. Rev. X 4, 031044), with r²SCAN+rVV10's static polarisabilities and the far atoms' potentials. The large cell has 180 sites.", "lab_check_and_known_error": "This kind missed its lab check for levels, sites and ionisation energies, and passed it for the type of doping. The levels were measured by tunnelling in Mo and W dichalcogenides on substrates, while these sheets are free, and are themselves uncertain by 0.1 to 0.35 eV. With spin–orbit shifts added, HSE06's one-electron levels missed 21 measured depths by 0.30 eV on average (14% of the gap, against a mark of 10%), mostly by being shallower, and ordered 87% of clearly different pairs rightly. Its charge transition levels missed 12 by 0.29 eV (15%), the screened hybrid's by 0.27 (14%), and both ordered only 55% rightly. HSE06 had the measured type of doping in 24 of 26 cases, and the site, shape or spin in 10 of 14, some of them measured on thicker crystals, and two hosts' ionisation energies missed by 3% on average. Before doubtful measurements were set aside those were 25 of 29, 10 of 15 and, for three hosts, 6%. No formation energy was checked against a measurement. In r²SCAN+rVV10, and mostly in Mo and W dichalcogenides, a cell about twice as large moved formation energies and levels by 0.02 eV on average (under 1% of the mean energy or gap), though a shallow carrier's can move by 0.2. In that functional VASP repeated 49 formation energies to 0.02 eV on average (0.7% of their mean size), and 99 levels to under 0.01 eV (0.3% of the gap). In 59 cases from across this kind, a search with three times the starts found an HSE06 state that was over 0.1 eV lower (4% of a typical gap) at 10 of 195 charges, by up to 0.85 eV, though at none in a Mo or W dichalcogenide.", "definitions": "A defect counts as named while its guests stay near their sites and no other atom leaves its own by most of a bond. Other defects of the same atoms, such as swaps, weren't searched in full. Charge transition levels are thermodynamic, between the lowest shapes and spins found at each charge, and include the weakly screened energy of charging a sheet in vacuum. Of the band gaps, only the screened hybrid's and G₀W₀'s have that energy too, so a level just beyond another method's edge (a negative depth) can be inside a free sheet's gap. The screened hybrid's depths can be a few tenths of an eV too large, as its gap is mostly wider than G₀W₀'s and lacks spin–orbit coupling. A substrate or a dielectric would narrow the gap, and make donors and acceptors shallower. A carrier spreads over the cell if its mean weight on the outer half of the atoms is over 60% of that on all. A charge that is only such a carrier isn't counted, and a method that doesn't hold a charge has no value for its levels. A defect that is positive at mid-gap acts as a donor, and one that is negative as an acceptor, while a neutral one may still be a deep trap. There two charges are given where a level lies within 0.1 eV, and a neutral defect's spread carrier counts as given up. The screening length is 2π times the in-plane polarisability. One-electron levels are Kohn–Sham eigenvalues above that method's valence band, aligned by the far atoms with no charge correction. They're among the ten bands on either side of the last filled one, less those that spread over the cell. Without spin or spin–orbit coupling each holds two electrons. HSE06's solid reservoirs have r²SCAN+rVV10's cells, which are scaled to its own minimum unless they hold layers, chains or molecules. In a limit that is rich in one of the host's elements, the monolayer sets the other's, and no further compound is considered. A method in which the monolayer is unstable against its elements has no such limits. Heights count from the bent sheet, and nearest atoms are in Å from the defect's middle, with z along the normal. Moments are Hirshfeld's. A small v is a vacancy.", "notes": ["HSE06 suits metals poorly, so its formation energies that rest on metallic Pd are less sure, though the levels don't rest on that. In HSE06, r²SCAN+rVV10 and rev-vdW-DF2 that metal has a cohesion of about 3.0, 4.4 and 4.0 eV an atom.", "W_ad(+1) didn't stay as it's named, since its atoms rearranged or came loose, and its values are of the form that is described.", "W_ad(0) didn't stay as it's named, since its atoms rearranged or came loose, and its values are of the form that is described.", "W_ad(-2) didn't stay as it's named, since its atoms rearranged or came loose, and its values are of the form that is described.", "W_ad(-2) bends or strains the whole cell, so its energy depends on the cell's size.", "W_ad(-2) fits the model of its charge poorly, so its correction is less sure.", "At the charge +2 the atoms ended in HSE06 as another defect than when neutral, or didn't settle, so the levels and the stable charges leave it out.", "At the charge +1 the atoms ended as another defect than HSE06's, or didn't settle, in r²SCAN+rVV10, rev-vdW-DF2, r²SCAN+rVV10 with spin–orbit coupling and r²SCAN+rVV10 in the large cell, so those values are left out.", "At the charge 0 the atoms ended as another defect than HSE06's, or didn't settle, in r²SCAN+rVV10, rev-vdW-DF2, r²SCAN+rVV10 with spin–orbit coupling and r²SCAN+rVV10 in the large cell, so those values are left out.", "At the charge -1 the atoms ended in HSE06 as another defect than when neutral, or didn't settle, so the levels and the stable charges leave it out.", "At the charge -2 the atoms ended as another defect than HSE06's, or didn't settle, in r²SCAN+rVV10, rev-vdW-DF2, r²SCAN+rVV10 with spin–orbit coupling and r²SCAN+rVV10 in the large cell, so those values are left out."], "host_values": {"lattice_constants_Å": {"HSE06": [5.681, 5.846], "r²SCAN+rVV10": [5.642, 5.846], "rev-vdW-DF2": [5.678, 5.882]}, "bonds_in_HSE06_Å": {"Se–Se": [2.37], "Pd–Se": [2.43, 2.44]}, "band_gap_eV": {"HSE06": 2.21, "screened hybrid": 2.8, "r²SCAN+rVV10": 1.61, "rev-vdW-DF2": 1.39, "r²SCAN+rVV10 with spin–orbit coupling": 1.6, "G₀W₀ from r²SCAN, on HSE06's structure": 2.54}, "valence_band_from_the_vacuum_eV": {"HSE06": -5.97, "screened hybrid": -6.3, "r²SCAN+rVV10": -5.61, "rev-vdW-DF2": -5.6, "r²SCAN+rVV10 with spin–orbit coupling": -5.61}, "static_screening_length_in_r²SCAN+rVV10_Å": 28.5, "formation_energy_eV_per_formula_unit": {"HSE06": -1.3, "r²SCAN+rVV10": -0.51, "rev-vdW-DF2": -0.38}}, "states": [{"charge": 1, "method": "HSE06", "net_spin_μB": 1, "structure": "One Se lies 0.75 Å along the normal and 1.04 Å sideways from a site of Pd, with 1 W at 2.34 Å and 1 Pd at 2.47 Å. From it, that site's other neighbours are 2 Se at 3.45 and 3.85 Å. One Pd lies 0.23 Å along the normal and 1.39 Å sideways from a site of Pd, with 4 Se at 2.39, 2.44 and 2.46 (×2) Å, 1 W at 2.79 Å and 1 Pd at 3.15 Å. One Se lies 1.36 Å outwards and 0.63 Å sideways from a site of Se, with 1 W at 2.28 Å and 1 Pd at 2.51 Å. From it, that site's other neighbours are 1 Se at 3.97 Å. One W lies 0.37 Å inwards and 0.80 Å sideways from a site of Se, with 4 Se at 2.28, 2.34 and 2.38 (×2) Å and 3 Pd at 2.79, 2.98 and 3.11 Å. A site of Se is empty, and around it Pd–Se is 3.58 Å, against 3.60 Å in the perfect sheet. Of the host's atoms, these have drawn apart: Se–Se from 2.37 to 3.47 Å. The sheet bends by 0.4 Å across the cell.", "largest_moments_μB": ["Se 0.64", "Se 0.09", "Pd 0.06"], "Bader_charges_e": ["Se -0.37", "Pd +0.08", "Se -0.35", "W +1.43"], "charge_correction_eV": 0.67, "nearest_atoms": ["Se 0.39 0.51 0.76", "Pd 1.04 -1.83 0.34", "Se -2.01 0.65 -2.17", "W -1.35 -0.57 -0.36", "Pd 3.40 2.36 0.13", "Pd -2.18 2.43 -0.42", "Se -0.55 -2.62 -1.27", "Se -3.06 -1.16 1.20", "Se 3.24 -1.36 1.28", "Se 1.55 -4.12 1.06", "Se 0.09 3.16 -0.96", "Pd -2.34 -3.32 0.23", "Pd 3.71 -3.48 0.18", "Se 2.77 4.62 0.77", "Se 4.06 0.07 -0.45", "Se -4.42 1.81 0.46", "Pd -5.08 -0.48 -0.01"]}, {"charge": 0, "method": "HSE06", "net_spin_μB": 0, "structure": "One Se lies 1.15 Å along the normal and 0.86 Å sideways from a site of Pd, with 1 W at 2.31 Å and 1 Pd at 2.44 Å. From it, that site's other neighbours are 2 Se at 3.43 and 3.84 Å. One Pd lies 0.46 Å from the sheet's middle plane, in a hollow, with 4 Se at 2.38 and 2.44 (×3) Å, 1 W at 2.78 Å and 1 Pd at 3.14 Å. One Se lies 1.25 Å outwards and 0.47 Å sideways from a site of Se, with 1 W at 2.29 Å and 1 Pd at 2.48 Å. From it, that site's other neighbours are 1 Se at 4.05 Å. One W lies 0.51 Å inwards and 0.87 Å sideways from a site of Se, with 4 Se at 2.29, 2.31, 2.38 and 2.40 Å and 3 Pd at 2.78, 2.96 and 3.07 Å. A site of Se is empty, and around it Pd–Se is 2.82 Å, against 3.60 Å in the perfect sheet. Of the host's atoms, these have drawn together: Pd–Se from 3.60 to 2.82 Å. Of the host's atoms, these have drawn apart: Se–Se from 2.37 to 3.49 Å. The sheet bends by 0.4 Å across the cell.", "Bader_charges_e": ["Se -0.34", "Pd +0.08", "Se -0.39", "W +1.42"], "nearest_atoms": ["Se 0.48 0.32 1.37", "Pd 1.20 -1.94 0.77", "Se -1.53 0.67 -1.88", "W -1.12 -0.60 -0.02", "Se 0.70 3.14 -0.56", "Pd 3.36 2.52 0.13", "Pd -1.73 2.40 -0.13", "Se -0.31 -2.64 -0.94", "Se -2.94 -1.19 1.43", "Se 1.81 -4.22 1.35", "Se 3.45 -1.38 1.51", "Pd -2.17 -3.33 0.46", "Pd 3.90 -3.48 0.35", "Se 4.08 0.10 -0.26", "Se 2.97 4.75 0.87", "Se -4.07 1.82 0.56", "Pd -4.83 -0.46 0.08"]}, {"charge": -2, "method": "HSE06", "net_spin_μB": 0, "structure": "One Se lies 1.20 Å along the normal and 0.78 Å sideways from a site of Pd, with 1 W at 2.31 Å and 1 Pd at 2.45 Å. From it, that site's other neighbours are 2 Se at 3.36 and 3.83 Å. One Pd lies 0.42 Å from the sheet's middle plane, in a hollow, with 4 Se at 2.40, 2.43 and 2.45 (×2) Å, 1 W at 2.84 Å and 1 Pd at 3.11 Å. One Se lies 1.23 Å outwards and 1.09 Å sideways from a site of Se, with 1 W at 2.34 Å and 1 Pd at 2.39 Å. From it, that site's other neighbours are 1 Se at 4.38 Å. One Se lies 1.35 Å sideways from a site of Se, with 2 Pd at 2.49 Å and 1 Se at 2.58 Å. One W lies 0.47 Å inwards and 0.72 Å sideways from a site of Se, with 4 Se at 2.31, 2.34 and 2.41 (×2) Å and 3 Pd at 2.72, 2.84 and 3.04 Å. A site of Se is empty, and around it Pd–Pd is 4.89 Å, against 4.08 Å in the perfect sheet. Of the host's atoms, these have drawn apart: Se–Se from 2.37 to 3.63 Å. The sheet bends by 0.8 Å across the cell.", "Bader_charges_e": ["Se -0.36", "Pd +0.09", "Se -0.48", "Se -0.28", "W +1.39"], "charge_correction_eV": 2.71, "nearest_atoms": ["Se 0.00 -0.62 1.67", "Pd 0.71 -2.81 0.85", "Se -1.23 0.35 -1.63", "Se 0.78 2.28 1.20", "W -1.53 -1.24 0.06", "Pd -2.80 1.16 -0.02", "Pd 3.18 1.82 0.75", "Se -0.74 -3.25 -1.01", "Se -3.41 -1.96 1.39", "Se 1.27 -5.12 1.36", "Se 2.90 -2.31 1.84", "Pd 0.56 4.67 0.53", "Se 2.67 4.04 1.40", "Pd -2.59 -4.07 0.37", "Se 3.69 -0.62 0.32", "Pd 3.42 -4.31 0.56", "Se -1.60 5.13 -0.61", "Se -3.05 3.64 0.54"]}], "lowest_neutral_shapes_of_the_search": [{"method": "r²SCAN+rVV10, roughly, in the small cell", "above_the_lowest_eV": 0.0, "net_spin_μB": 0, "structure": "One Se lies 1.15 Å along the normal and 0.88 Å sideways from a site of Pd, with 1 W at 2.32 Å and 1 Pd at 2.46 Å. From it, that site's other neighbours are 2 Se at 3.43 and 3.86 Å. One Pd lies 0.40 Å from the sheet's middle plane, in a hollow, with 4 Se at 2.39 and 2.45 (×3) Å, 1 W at 2.78 Å and 1 Pd at 3.12 Å. One Se lies 1.22 Å outwards and 0.53 Å sideways from a site of Se, with 1 W at 2.31 Å and 1 Pd at 2.47 Å. From it, that site's other neighbours are 1 Se at 4.06 Å. One W lies 0.54 Å inwards and 0.87 Å sideways from a site of Se, with 4 Se at 2.31 (×2) and 2.40 (×2) Å and 4 Pd at 2.78, 2.94, 3.03 and 3.61 Å. A site of Se is empty, and around it Pd–Se is 2.76 Å, against 3.58 Å in the perfect sheet. Of the host's atoms, these have drawn together: Pd–Se from 3.58 to 2.76 Å. Of the host's atoms, these have drawn apart: Se–Se from 2.39 to 3.53 Å. The sheet bends by 0.4 Å across the cell."}, {"method": "r²SCAN+rVV10, roughly, in the small cell", "above_the_lowest_eV": 0.43, "net_spin_μB": 2, "structure": "One Se lies 0.62 Å along the normal and 1.08 Å sideways from a site of Pd, with 1 W at 2.35 Å and 1 Pd at 2.50 Å. From it, that site's other neighbours are 1 Se at 3.44 Å. One Pd lies 0.06 Å along the normal and 1.39 Å sideways from a site of Pd, with 4 Se at 2.41, 2.44, 2.48 and 2.50 Å, 1 W at 2.78 Å and 1 Pd at 3.09 Å. One Se lies 1.38 Å outwards and 0.72 Å sideways from a site of Se, with 1 W at 2.31 Å and 1 Pd at 2.50 Å. From it, that site's other neighbours are 1 Se at 4.01 Å. One Se lies 0.82 Å outwards and 0.64 Å sideways from a site of Se, with 1 W at 2.39 Å and 2 Pd at 2.41 and 2.45 Å. From it, that site's other neighbours are 1 Se at 3.55 Å. One W lies 0.28 Å inwards and 0.80 Å sideways from a site of Se, with 4 Se at 2.31, 2.35 and 2.40 (×2) Å and 3 Pd at 2.78, 2.96 and 3.09 Å. A site of Se is empty, and around it Pd–Se is 3.56 Å, against 3.58 Å in the perfect sheet. The sheet bends by 0.4 Å across the cell."}, {"method": "r²SCAN+rVV10, roughly, in the small cell", "above_the_lowest_eV": 0.72, "net_spin_μB": 0, "structure": "One Se lies 1.44 Å outwards and 0.82 Å sideways from a site of Se, with 1 W at 2.29 Å and 1 Pd at 2.56 Å. From it, that site's other neighbours are 1 Pd at 4.00 Å and 1 Se at 4.13 Å. One W lies 0.38 Å inwards and 0.72 Å sideways from a site of Se, with 3 Se at 2.29, 2.38 and 2.45 Å and 4 Pd at 2.39, 2.91, 2.93 and 3.41 Å. The sheet bends by 0.2 Å across the cell."}, {"method": "r²SCAN+rVV10, roughly, in the small cell", "above_the_lowest_eV": 1.06, "net_spin_μB": 0, "structure": "One Se lies 1.34 Å outwards and 0.61 Å sideways from a site of Se, with 1 W at 2.29 Å and 1 Pd at 2.52 Å. From it, that site's other neighbours are 1 Se at 3.85 Å and 1 Pd at 4.36 Å. One W lies 0.52 Å inwards and 0.62 Å sideways from a site of Se, with 4 Se at 2.29, 2.38 (×2) and 2.55 Å and 3 Pd at 2.73, 3.02 and 3.07 Å. Of the host's atoms, these have drawn together: Pd–Se from 3.58 to 2.61 Å. Of the host's atoms, these have drawn apart: Pd–Se from 2.44 to 3.14 Å. The sheet bends by 0.5 Å across the cell."}], "run_times": ["r²SCAN+rVV10 single point in our DFT code (48 atoms): 26 s on 4 vCPUs (AMD EPYC).", "r²SCAN+rVV10 rough relaxations of the search, up to eight in turn, in our DFT code, 26 runs (49 atoms): 197 to 7,568 s each on 4 vCPUs (AMD EPYC 9755).", "relaxations with a learned potential, and not DFT (49 atoms): 19 s on one shared H100.", "r²SCAN+rVV10 single point in our DFT code, 7 runs (72 to 73 atoms): 30 to 135 s each on 16 vCPUs (AMD EPYC, AMD EPYC 9755).", "r²SCAN+rVV10 relaxation in our DFT code, 12 runs (73 atoms): 149 to 464 s each on 16 vCPUs (AMD EPYC 9755, Intel Xeon 6975P-C).", "HSE06 single point in our DFT code (72 atoms): 16 s on one H200.", "HSE06 relaxation in our DFT code, 13 runs (73 atoms): 13 to 38 s each on one H100.", "HSE06 search for a lower electronic state in our DFT code, 5 runs (73 atoms): 26 to 38 s each on one H100.", "r²SCAN+rVV10 search for a lower electronic state in our DFT code, 5 runs (73 atoms): 372 to 755 s each on 16 vCPUs (AMD EPYC 9755, Intel Xeon 6975P-C, Intel Xeon Platinum 8488C).", "screened hybrid single point in our DFT code (72 atoms): 26 s on one H200.", "screened hybrid single point with a search for a lower electronic state in our DFT code, 5 runs (73 atoms): 36 to 79 s each on one H100.", "rev-vdW-DF2 single point in our DFT code (72 atoms): 23 s on 16 vCPUs (AMD EPYC).", "rev-vdW-DF2 relaxation with a search for a lower electronic state in our DFT code, 5 runs (73 atoms): 107 to 324 s each on 16 vCPUs (AMD EPYC 9755, Intel Xeon Platinum 8488C).", "r²SCAN+rVV10 spin–orbit single point in our DFT code (72 atoms): 11 s on one H200.", "r²SCAN+rVV10 spin–orbit single point with a search for a lower electronic state in our DFT code, 5 runs (73 atoms): 17 to 34 s each on one H100.", "r²SCAN+rVV10 single point in our DFT code (180 atoms): 16 s on one H200.", "r²SCAN+rVV10 relaxation in our DFT code, 5 runs (181 atoms): 32 to 61 s each on one H100."]}